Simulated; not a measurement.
{"formula": "SiO2", "space_group": "P3_221", "property": "a dopant's or impurity's charge states, levels and formation energy", "of": {"defect": "interstitial Zn"}, "series": ["Guests between the atoms in SiO2 (P3_221)", "Zn between the atoms in different crystals"], "results": {"r²SCAN": {"method": {"name": "r²SCAN supercell at one k-point, searched from several starting structures in PBEsol, with more supplied afterwards, corrected for its size, and set against HSE06's band edges, with the energies of the states that are stable or nearly so from a larger supercell of 162 atoms", "program": "VASP 6.6.1 for the supercells and the alignment of the band edges, and our DFT code for the host's permittivities, gap in HSE06 and competing phases, with our own scripts for the search, the relaxations and the size correction", "known_error": "As it's run here, against 10 measured levels of interstitials (all in Si or Ge), this method was 0.08 eV off on average, or 7% of the gap (18% at worst), where guessing mid-gap is 27% off. Any that it didn't find in the gap (2) count as at its edge. That passed our mark. The tests of the method as it's run here weren't blind: the calculation, and our rules for which values count, were refined after results on those cases had been seen, though nothing was fitted to them. Formation energies were checked only for 8 interstitial 3d metals in Si, and were 0.43 eV (16%) from measured ones on average, and mostly too low.", "formation_energies": "They are VASP's, all lowered by 0.16 eV, which is our DFT code's difference from it on single points at a charge of +2, each with its own elements. That is because VASP's PAW files here are lighter."}, "values": {"host_band_gap_in_HSE06_eV": 7.79, "stable_charges": [2, 1, 0, -2], "transition_levels": [{"charges": "+2/+1", "above_valence_band_eV": 4.58, "below_conduction_band_eV": 3.22}, {"charges": "+1/0", "above_valence_band_eV": 4.7, "below_conduction_band_eV": 3.09}, {"charges": "0/-2", "above_valence_band_eV": 6.97, "below_conduction_band_eV": 0.82}], "formation_energy_with_fermi_level_at_valence_band_top_eV": {"+2": -5.2, "+1": -0.63, "0": 4.07, "-1": 11.16, "-2": 18.01}, "formation_energy_with_fermi_level_in_mid_gap_eV": 2.59, "growth_for_these_energies": {"favours_the_defect": "most", "chemical_potentials_from_elements_at_0_K_eV": {"Zn": 0.0}, "in_equilibrium_with": ["elemental Zn"]}, "unpaired_electrons": {"+2": 0, "+1": 1, "0": 0, "-2": 0}, "capture_of_a_carrier": {"charge_before": 1, "captures": "hole", "zero_phonon_line_eV": 4.58, "relaxation_energy_eV": 2.03, "mean_phonon_energy_meV": 58, "huang_rhys_factor": null, "classical_barrier_to_nonradiative_capture_eV": 0.8, "emission_peak_if_radiative_eV": 2.55, "emission_width_at_300_K_eV": 0.9}}, "bader_charges": {"method": "Bader's partition of r²SCAN's density in our DFT code, on VASP's structures and spins, in units of e. They are usually much smaller than formal charges.", "by_the_cell's_charge": {"+2": {"guest": 1.41, "nearest_neighbours": [{"element": "O", "count": 4, "mean_charge": -1.62, "in_the_perfect_crystal": -1.68}]}, "+1": {"guest": 0.82, "nearest_neighbours": [{"element": "O", "count": 5, "mean_charge": -1.67, "in_the_perfect_crystal": -1.68}]}, "0": {"guest": 0.37, "nearest_neighbours": [{"element": "Si", "count": 1, "mean_charge": 3.01, "in_the_perfect_crystal": 3.37}, {"element": "O", "count": 2, "mean_charge": -1.67, "in_the_perfect_crystal": -1.68}]}, "−2": {"guest": 0.27, "nearest_neighbours": [{"element": "Si", "count": 2, "mean_charge": 2.45, "in_the_perfect_crystal": 3.37}, {"element": "O", "count": 4, "mean_charge": -1.69, "in_the_perfect_crystal": -1.68}]}}}, "second_code": {"method": "Our DFT code repeated the stable states in r²SCAN as single points on VASP's structures and spins, with its own PAW files and its own energies of the elements. It then searched each for a lower electronic state, with the spin free and the atoms held. The structures, the band edges, any change in a larger supercell and any hydrogen-like estimate are taken from the first calculation, so those aren't checked.", "levels_above_valence_band": {"(+2/+1)": {"VASP_eV": 4.58, "dft_eV": 4.63, "difference_as_percent_of_the_gap": 0.7}, "(+1/0)": {"VASP_eV": 4.7, "dft_eV": 4.71, "difference_as_percent_of_the_gap": 0.2}, "(0/−2)": {"VASP_eV": 6.97, "dft_eV": 6.97, "difference_as_percent_of_the_gap": 0.0}}, "formation_energy_from_the_elements_in_mid_gap": {"VASP_eV": 2.75, "dft_eV": 2.59, "difference_as_percent": -5.8}, "search_by_charge": {"+2": "It found no state more than 0.05 eV lower.", "+1": "It found no state more than 0.05 eV lower.", "0": "It found no state more than 0.05 eV lower.", "−2": "It found no state more than 0.05 eV lower."}}, "g0w0": {"method": "Our DFT code ran G₀W₀ from r²SCAN, without spin–orbit coupling, on the host's own cell, with a k-mesh of 3×3×3, and on the defect's closed shells, with the supercell's 72 sites and one k-point. A closed shell's quasiparticle gives the level with the atoms held, and our own code corrects that for the cell's size, taking its charge as a point. VASP's energy of the relaxation that follows is added where an electron leaves, and subtracted where one arrives. A level that takes several electrons at once is the mean of its steps. These levels weren't converged in the cell's size or checked against measurements, and a d or f level can depend strongly on the functional from which G₀W₀ starts.", "host's_gap_eV": 9.7, "levels": {"(+2/+1)": {"r²SCAN's_level_as_percent_of_HSE06's_gap": 59, "G₀W₀'s_level_above_its_valence_band_eV": 5.86, "as_percent_of_its_gap": 60, "steps": [{"from_charge": 2, "to_charge": 1, "G₀W₀'s_level_with_the_atoms_held_eV": 7.21, "r²SCAN's_relaxation_energy_eV": 1.47, "change_in_a_larger_supercell_eV": 0.11}]}, "(+1/0)": {"r²SCAN's_level_as_percent_of_HSE06's_gap": 60, "G₀W₀'s_level_above_its_valence_band_eV": 5.75, "as_percent_of_its_gap": 59, "steps": [{"from_charge": 0, "to_charge": 1, "G₀W₀'s_level_with_the_atoms_held_eV": 3.58, "r²SCAN's_relaxation_energy_eV": 2.11, "change_in_a_larger_supercell_eV": 0.06}]}, "(0/−2)": {"r²SCAN's_level_as_percent_of_HSE06's_gap": 89, "G₀W₀'s_level_above_its_valence_band_eV": 8.25, "as_percent_of_its_gap": 85, "steps": [{"from_charge": 0, "to_charge": -1, "G₀W₀'s_level_with_the_atoms_held_eV": 9.9, "r²SCAN's_relaxation_energy_eV": 1.03, "change_in_a_larger_supercell_eV": -0.29}, {"from_charge": -2, "to_charge": -1, "G₀W₀'s_level_with_the_atoms_held_eV": 6.4, "r²SCAN's_relaxation_energy_eV": 1.26, "change_in_a_larger_supercell_eV": 0.25}]}}}}, "HSE06": {"method": {"name": "HSE06 supercell at one k-point, with the atoms relaxed from where r²SCAN left them after a search in PBEsol, and also from where the other hybrid did, and from the structures that were supplied afterwards, and corrected for its size, with r²SCAN's changes of energy in a larger supercell of 162 atoms", "program": "Our DFT code, after the semilocal runs in VASP 6.6.1, with our own scripts for the search, the relaxations and the size correction", "known_error": "As it's run here, against 9 measured levels of interstitials (all in Si or Ge), this method was 0.13 eV off on average, or 12% of the gap (28% at worst), where guessing mid-gap is 26% off. Any that it didn't find in the gap (2) count as at its edge. That missed our pass mark, since it lacked over a fifth of the levels. It gave no value for 1 more. The tests of the method as it's run here weren't blind: the calculation, and our rules for which values count, were refined after results on those cases had been seen, though nothing was fitted to them."}, "values": {"host_band_gap_eV": 7.82, "stable_charges": [2, 1, 0, -2], "transition_levels": [{"charges": "+2/+1", "above_valence_band_eV": 4.68, "below_conduction_band_eV": 3.14}, {"charges": "+1/0", "above_valence_band_eV": 4.77, "below_conduction_band_eV": 3.05}, {"charges": "0/-2", "above_valence_band_eV": 6.96, "below_conduction_band_eV": 0.87}], "capture_of_a_carrier": {"charge_before": 1, "captures": "hole", "zero_phonon_line_eV": 4.68, "relaxation_energy_eV": 2.06, "mean_phonon_energy_meV": 58, "huang_rhys_factor": null, "classical_barrier_to_nonradiative_capture_eV": 0.83, "emission_peak_if_radiative_eV": 2.62, "emission_width_at_300_K_eV": 0.91}}}, "DD-RSH-CAM": {"method": {"name": "DD-RSH-CAM supercell at one k-point, with the atoms relaxed from where r²SCAN left them after a search in PBEsol, and also from where the other hybrid did, and from the structures that were supplied afterwards, and corrected for its size, with r²SCAN's changes of energy in a larger supercell of 162 atoms", "program": "Our DFT code, after the semilocal runs in VASP 6.6.1, with our own scripts for the search, the relaxations and the size correction", "known_error": "As it's run here, against 9 measured levels of interstitials (all in Si or Ge), this method was 0.23 eV off on average, or 20% of the gap (54% at worst), and mostly too high, where guessing mid-gap is 26% off. Any that it didn't find in the gap (2) count as at its edge. That missed our pass mark, since it lacked over a fifth of the levels. It gave no value for 1 more. The tests of the method as it's run here weren't blind: the calculation, and our rules for which values count, were refined after results on those cases had been seen, though nothing was fitted to them."}, "values": {"host_band_gap_eV": 10.96, "stable_charges": [2, 1, 0, -2], "transition_levels": [{"charges": "+2/+1", "above_valence_band_eV": 6.9, "below_conduction_band_eV": 4.06}, {"charges": "+1/0", "above_valence_band_eV": 7.2, "below_conduction_band_eV": 3.77}, {"charges": "0/-2", "above_valence_band_eV": 9.22, "below_conduction_band_eV": 1.75}], "capture_of_a_carrier": {"charge_before": 1, "captures": "hole", "zero_phonon_line_eV": 6.9, "relaxation_energy_eV": 2.14, "mean_phonon_energy_meV": 63, "huang_rhys_factor": null, "classical_barrier_to_nonradiative_capture_eV": 2.65, "emission_peak_if_radiative_eV": 4.76, "emission_width_at_300_K_eV": 0.94}}}}, "agreement": "The functionals r²SCAN, HSE06 and DD-RSH-CAM agree that this defect can turn positive (a donor level) or negative (an acceptor level), and that it is stable at a charge of +2, +1, 0 and −2. A level counts here however deep it is, and needn't dope the crystal. Of the levels that can be compared, (+1/0) differs most: r²SCAN, HSE06 and DD-RSH-CAM put it 60%, 61% and 66% of the way up their gaps, and differ by 6% of the gap. These results aren't independent: they share the structures that were supplied, the hybrids otherwise start from r²SCAN's structures and spins, or from each other's, and try no other charge, and r²SCAN takes HSE06's band edges.", "formation_energy_from_the_elements_in_mid_gap": {"about": "The guest comes from its element at 0 K, and any atom that it replaces returns to its own, so no compound limits their chemical potentials. The Fermi level is in the middle of HSE06's gap, and each method has its own lowest charge there. The elements have r²SCAN's structures and magnetic orders in each method, but for weak moments and moves worth under 0.05 eV, and any change that r²SCAN found in a larger supercell is added in each. Unless it's noted otherwise, the r²SCAN and rev-vdW-DF2 values are VASP's, shifted by our DFT code's difference from it on single points in r²SCAN. The HSE06 value comes from the same code and supercells as its levels, with no dispersion forces. The rev-vdW-DF2 value comes from single points in VASP on r²SCAN's structures and spins, at each charge within 0.5 eV of the lowest in r²SCAN. HSE06's and rev-vdW-DF2's formation energies haven't been checked against measurements.", "r²SCAN": {"program": "VASP, shifted towards our DFT code", "charge": 2, "energy_eV": 2.59}, "HSE06": {"program": "our DFT code", "charge": 2, "energy_eV": 2.68, "by_charge_with_fermi_level_at_valence_band_top_eV": {"+2": -5.14, "+1": -0.46, "0": 4.31, "−2": 18.23}}, "rev-vdW-DF2": {"program": "VASP, shifted towards our DFT code", "charge": 2, "energy_eV": 2.6}, "agreement": {"on_the_sign": "they agree", "spread_eV": 0.09, "spread_as_percent_of_the_mean_size": 3}}, "explaining_quantities": {"about": "These are for the first supercell, and the charges that came out stable, except those whose energy is only an estimate. Each functional relaxes from the last one's structure, and stops once it's predicted to gain under 8 meV more (16 in r²SCAN, after its first step), so distances may be a few hundredths of an Å off its own minimum, or still the last one's. One k-point can split bonds that should be equal, by as much as 6% for a soft centre in a narrow gap, and so a splitting of that size doesn't show a real distortion. A guest's move off its site may be false too. Orbitals are Kohn–Sham ones at the supercell's one k-point, which misses the band edges, and count from that functional's own valence-band top with no correction for the cell's charge, so they aren't transition levels. The nearest atoms needn't all be bonded.", "host_band_edges_on_r²SCAN's_structure_with_the_mean_potentials_aligned": {"r²SCAN": {"valence_band_top_eV": 0.0, "conduction_band_bottom_eV": 6.6}, "HSE06": {"valence_band_top_eV": -0.89, "conduction_band_bottom_eV": 6.9}}, "host_static_permittivity_in_r²SCAN_principal_values": [4.4, 4.4, 4.6], "r²SCAN": {"moments_and_shares": "within VASP's atomic spheres", "by_charge": {"+2": {"nearest_atoms_Å": {"O": [1.97, 1.98, 1.99, 2.01]}, "largest_move_of_a_host_atom_Å": 0.24, "the_cell's_moment_μB": 0, "highest_filled_orbital": {"eV": -0.13, "percent_on_the_guest": 0}, "lowest_empty_orbital": {"eV": 5.39, "percent_on_the_guest": 47}}, "+1": {"nearest_atoms_Å": {"O": [2.18, 2.2, 2.45, 2.5, 2.61, 2.66]}, "largest_move_of_a_host_atom_Å": 0.47, "the_cell's_moment_μB": 1, "moment_on_the_guest_μB": 0.42, "highest_filled_orbital": {"eV": 3.61, "percent_on_the_guest": 61}, "lowest_empty_orbital": {"eV": 4.81, "percent_on_the_guest": 61}}, "0": {"nearest_atoms_Å": {"O": [2.15, 2.2, 2.75], "Si": [2.42]}, "largest_move_of_a_host_atom_Å": 0.77, "the_cell's_moment_μB": 0, "highest_filled_orbital": {"eV": 2.9, "percent_on_the_guest": 43}, "lowest_empty_orbital": {"eV": 6.84, "percent_on_the_guest": 25}}, "-2": {"nearest_atoms_Å": {"Si": [2.31, 2.32], "O": [2.37, 2.44, 2.69, 2.7]}, "largest_move_of_a_host_atom_Å": 1.39, "the_cell's_moment_μB": 0, "highest_filled_orbital": {"eV": 4.23, "percent_on_the_guest": 26}, "lowest_empty_orbital": {"eV": 7.1, "percent_on_the_guest": 8}}}}, "HSE06": {"moments_and_shares": "Hirshfeld's and Voronoi's, in our DFT code", "by_charge": {"+2": {"nearest_atoms_Å": {"O": [1.97, 1.98, 1.98, 2.0]}, "largest_move_of_a_host_atom_Å": 0.24, "the_cell's_moment_μB": 0, "highest_filled_orbital": {"eV": -0.14, "percent_on_the_guest": 0}, "lowest_empty_orbital": {"eV": 6.82, "percent_on_the_guest": 33}}, "+1": {"nearest_atoms_Å": {"O": [2.18, 2.2, 2.45, 2.51, 2.6, 2.65]}, "largest_move_of_a_host_atom_Å": 0.46, "the_cell's_moment_μB": 1, "moment_on_the_guest_μB": 0.54, "highest_filled_orbital": {"eV": 4.23, "percent_on_the_guest": 54}, "lowest_empty_orbital": {"eV": 6.13, "percent_on_the_guest": 50}}, "0": {"nearest_atoms_Å": {"O": [2.16, 2.2, 2.75], "Si": [2.41]}, "largest_move_of_a_host_atom_Å": 0.77, "the_cell's_moment_μB": 0, "highest_filled_orbital": {"eV": 3.27, "percent_on_the_guest": 40}, "lowest_empty_orbital": {"eV": 7.98, "percent_on_the_guest": 21}}, "-2": {"nearest_atoms_Å": {"Si": [2.32, 2.32], "O": [2.37, 2.44, 2.7, 2.71]}, "largest_move_of_a_host_atom_Å": 1.37, "the_cell's_moment_μB": 0, "highest_filled_orbital": {"eV": 4.64, "percent_on_the_guest": 24}, "lowest_empty_orbital": {"eV": 8.3, "percent_on_the_guest": 6}}}}, "DD-RSH-CAM": {"moments_and_shares": "Hirshfeld's and Voronoi's, in our DFT code", "by_charge": {"+2": {"nearest_atoms_Å": {"O": [1.96, 1.97, 1.97, 1.99]}, "largest_move_of_a_host_atom_Å": 0.23, "the_cell's_moment_μB": 0, "highest_filled_orbital": {"eV": -0.14, "percent_on_the_guest": 0}, "lowest_empty_orbital": {"eV": 10.06, "percent_on_the_guest": 30}}, "+1": {"nearest_atoms_Å": {"O": [2.17, 2.18, 2.34, 2.43, 2.63, 2.71]}, "largest_move_of_a_host_atom_Å": 0.48, "the_cell's_moment_μB": 1, "moment_on_the_guest_μB": 0.55, "highest_filled_orbital": {"eV": 5.41, "percent_on_the_guest": 56}, "lowest_empty_orbital": {"eV": 9.54, "percent_on_the_guest": 48}}, "0": {"nearest_atoms_Å": {"O": [2.13, 2.15, 2.77], "Si": [2.43]}, "largest_move_of_a_host_atom_Å": 0.77, "the_cell's_moment_μB": 0, "highest_filled_orbital": {"eV": 4.38, "percent_on_the_guest": 43}, "lowest_empty_orbital": {"eV": 11.09, "percent_on_the_guest": 23}}, "-2": {"nearest_atoms_Å": {"Si": [2.33, 2.35], "O": [2.41, 2.42, 2.79, 2.8]}, "largest_move_of_a_host_atom_Å": 1.28, "the_cell's_moment_μB": 0, "highest_filled_orbital": {"eV": 5.75, "percent_on_the_guest": 26}, "lowest_empty_orbital": {"eV": 11.37, "percent_on_the_guest": 8}}}}}, "structure": {"host": {"relaxed_in": "r²SCAN", "relaxed_by": "our DFT code", "cell": {"a": 4.92, "c": 5.416}, "sites": [["Si", "3a", 0.4689, 0, "2/3"], ["O", "6c", 0.1439, 0.7308, 0.5489]], "starting_structure": "a measured one from the Crystallography Open Database"}, "defect_in_r²SCAN": {"supercell_vectors_Å": [[-4.92, -8.521, 0.0], [-9.839, 0.0, 0.0], [0.0, 0.0, -10.832]], "the_16_nearest_atoms_from_the_guest_by_charge_Å": {"+2": [["O", 0.16, -1.88, 0.58], ["O", -1.67, -0.8, -0.71], ["O", 0.21, 1.71, 0.99], ["O", 1.34, 1.01, -1.1], ["Si", -1.32, -2.3, -0.08], ["Si", 1.35, 2.34, -0.08], ["O", -1.66, 0.51, 2.29], ["Si", -1.25, 1.99, 1.78], ["O", 1.26, -1.2, -2.44], ["Si", 2.32, -0.11, -1.9], ["Si", 1.25, -2.4, 1.76], ["Si", -2.67, -0.13, -1.9], ["O", 1.27, -1.21, 2.84], ["O", 3.22, -0.7, -0.72], ["O", -2.22, 2.48, 0.59], ["O", -1.67, 0.48, -2.99]], "+1": [["O", -1.79, -1.24, 0.04], ["O", 1.93, 1.01, -0.27], ["O", 0.31, -2.03, 1.35], ["O", 1.55, -1.24, -1.51], ["O", 0.63, 1.59, 1.97], ["O", -1.6, 0.27, -2.11], ["Si", -2.66, -0.37, -1.05], ["Si", 1.69, 2.18, 0.87], ["Si", -1.16, -2.53, 0.84], ["Si", 2.73, -0.22, -1.01], ["O", -1.87, 2.18, 1.42], ["Si", -0.87, 1.72, 2.6], ["O", -0.84, 2.73, -1.57], ["Si", -0.99, 1.64, -2.76], ["O", -1.34, 0.28, 3.17], ["O", -3.43, 0.79, -0.25]], "0": [["O", -0.02, -2.06, 0.64], ["O", -1.83, -0.99, -0.72], ["Si", 1.18, 2.11, -0.05], ["O", 0.36, 2.3, 1.46], ["O", 1.7, 1.48, -1.57], ["O", -1.49, 0.54, 2.35], ["Si", -1.46, -2.45, -0.05], ["O", 1.14, -1.0, -2.46], ["Si", -1.17, 2.08, 1.87], ["Si", 2.3, 0.06, -1.98], ["Si", 1.15, -2.45, 1.75], ["O", 3.09, -0.67, -0.77], ["Si", -2.73, -0.19, -1.85], ["O", -2.2, 2.39, 0.65], ["O", 1.22, -1.26, 2.84], ["O", -1.74, 0.46, -2.94]], "-2": [["Si", -1.31, -1.77, 0.73], ["Si", 2.19, 0.23, -0.72], ["O", 0.19, 1.81, 1.52], ["O", -1.71, 0.71, -1.58], ["O", 0.21, -2.2, 1.53], ["O", 1.8, -1.28, -1.55], ["O", -2.83, -1.25, -0.05], ["O", 2.52, 1.79, 0.1], ["Si", 1.57, 2.61, 1.05], ["Si", -3.08, -0.05, -1.03], ["O", 3.23, -0.54, 0.37], ["O", -1.19, -3.06, -0.36], ["Si", -1.17, 2.02, -2.38], ["Si", -1.17, 2.03, 2.37], ["O", -0.72, 3.16, -1.34], ["O", -2.43, 2.21, 1.39]]}}}, "notes": {"on all the methods": ["Charges from +2 to −4 were calculated, in a supercell of 72 atoms whose images lie 9.8 Å apart. There, at one mean-value k-point, away from Γ, VASP relaxed 106 defect structures with PBEsol, and then, with r²SCAN, the best at each charge that the defect held. A relaxation stops, often at its first step in the second functional, once it is predicted to gain under 4 meV more in the first or 8 meV in the second (16 after its first step), and that gain is counted. One that runs out of steps may have up to 50 meV left. The size correction (after Kumagai and Oba) uses a static permittivity of 4.4 to 4.6 by axis. Of the structures in PBEsol, 60 began from random places, at charges of +2, +1, 0, −1 and −2, and one of these came to no usable end. Where PBEsol left other forms near the best there, the lowest few were relaxed in r²SCAN too. Last, eleven in PBEsol began from the best structure of a nearby charge. That stage, with its finds carried to nearby charges, lowered the first supercell's own state by 0.05 eV at +1. Since the first supercell's size can decide between close structures, seven more of them, at charges of +1, 0 and −2, were relaxed in r²SCAN in a larger one too. So was one that came of relaxing a winner's structure at a nearby charge in the first supercell, at a charge of −1. For the charge −2 such a structure lies 0.12 eV (1% of HSE06's gap) below the earlier choice there, and 0.07 eV above it in the first supercell. It takes that one's place in both cells. Unless it was supplied later, a structure that was replaced didn't go on to the hybrids, in which it could be the lower. After all that, one more structure was supplied, since other runs of ours suggested a lower state or a further stable charge. At −1 there was one from an earlier pass of this study, which the present one had replaced or dropped. That one was relaxed in r²SCAN in the first supercell and, if it was sound there, in the larger one, which decides. That lowered r²SCAN's own state by 0.12 eV at −1. No such find was supplied at other charges, whose changes in the larger supercell stay as they were.", "At a charge of −2 even the tetrahedra far from the defect turn, though they keep their bonds, so the energy there depends more than usual on the cell's size.", "But for what was supplied, only its likeliest places and some random ones were calculated, so a lower one may have been missed.", "A guest that takes a host atom's site, and leaves that atom between the others, can count as this defect too, but the search often misses such forms. The values aren't compared with those of the two as separate defects, which may cost less.", "Only the nearest neighbours are listed, so longer bonds may be left out.", "Every value leaves out spin–orbit coupling, which in r²SCAN hardly changes the host's gap.", "The host was relaxed with its symmetry kept. On a coarser k-mesh that both codes took, VASP's gap with the supercell's PAW files differs from our DFT code's in HSE06 by −0.005 eV (−0.1%), and in DD-RSH-CAM by −0.001 eV (+0.0%).", "DD-RSH-CAM's share of exact exchange comes from the electronic permittivity in r²SCAN, and wasn't made self-consistent. Fitted to the screening in the random-phase approximation on r²SCAN's bands, its inverse range is 1.42 Å⁻¹.", "The search can still miss a lower structure. In 91 settled defects of a random sample, twelve further random starting structures at each charge that they held lowered the least energy at some Fermi level by over 0.1 eV in 11, in r²SCAN's first supercell. The median of those falls was 0.4 eV (17% of the gap), and the largest 1.9 eV. Counting unstable charges too, 27 of 424 states fell by over 0.1 eV. This record's values include no such further random structures.", "At a charge of +1, the search's last stage replaced its earlier state, for a gain of under 0.5 eV. That earlier state could still be the lower in a larger supercell or a hybrid.", "To scale any error here, 0.1 eV is 1.3% of this crystal's gap in HSE06. The tests and other runs of ours that the methods' notes cite mostly used earlier builds of the programs."], "on r²SCAN": ["Aligned by the mean electrostatic potential, HSE06's valence-band top lies 0.89 eV below r²SCAN's, and its conduction-band bottom 0.30 eV above r²SCAN's, whose gap is 6.60 eV with the supercell's settings. Unless it is said below, a deep level stays put while those edges move, so its depth changes by that edge's shift.", "With r²SCAN, VASP also relaxed the states that are stable or nearly so in a larger supercell, of 162 atoms whose images lie 13.8 Å apart, and corrected them likewise. That changed their energies by +0.02 eV at +2, +0.13 eV at +1, +0.19 eV at 0, −0.10 eV at −1 and +0.16 eV at −2. The results include those changes, while the structures and the relaxation that follows a capture are the first cell's. Any other charge takes the change of the nearest one that was repeated, or of that one's earlier structure where the larger cell chose another. Counting from the valence-band top, and with the structures that the larger cell chose, the first cell alone gave (+2/+1) at 4.46 eV; (+1/0) at 4.64 eV; (0/−2) at 6.99 eV. A still larger cell might move (+2/+1) by up to as much again, either way.", "The level (0/−2) takes more than one electron at once (negative U), and there the charge −1 lies 0.11 eV higher.", "At a charge of +2, it has 4 O at 1.97 to 2.01 Å. At a charge of +1, with one unpaired electron and 61% of the atoms' spin on one Zn, it has 5 O at 2.18 to 2.61 Å. At a charge of 0, it has 2 O at 2.15 to 2.20 Å and 1 Si at 2.42 Å, and 2 O atoms have moved 0.7 to 0.8 Å away from it. At a charge of −2, it has 2 Si at 2.31 Å and 4 O at 2.37 to 2.70 Å, and 2 O atoms have moved 1.3 to 1.4 Å away from it.", "At a charge of +1 the defect can capture a hole from the valence-band top, which frees 4.58 eV. The atoms then move, by 8.2 amu^½ Å in mass-weighted distance, and give 2.03 eV to phonons, so the emission peaks at 2.55 eV. Of that relaxation, 0.44 eV is the correction for the cell's size, mostly for the ions' polarisation beyond it. The motion and its forces are only those within the cell. By the forces that set off that motion, the phonons' mean energy is 58 meV. That makes the band 0.81 eV wide at half its height in the cold, and 0.90 eV at 300 K. The two states' parabolas cross 0.80 eV up, which is the classical barrier to capture without light. Any error in HSE06's gap passes into these energies. Stiff modes rule the phonons' mean energy, and far softer ones the atoms' motion, so that Huang–Rhys factor can't be trusted. The hole is taken from its band's edge, though by this method it first traps itself in this crystal, by 0.68 eV, which would lower the zero-phonon line by as much. In our tests of an earlier version of this method in GaN, emission peaks were 0.15 to 0.9 eV too low, or 4 to 26% of its gap.", "With the Fermi level at the valence-band top, the formation energy is 27.32 eV at a charge of −3 and 36.06 eV at −4. By these runs those charges are never stable, and in a larger cell the defect may not keep them.", "With the Fermi level less than 2.60 eV above the valence-band top its energy is below zero, so it would form until it had pushed the Fermi level back.", "The size correction reaches 1.9 eV in the first supercell, so the energy at a charge of +2 is less sure. The charge +1 is stable by only 0.06 eV, which is within this method's error, so it may not be stable at all. HSE06 often makes so wide a gap too narrow, by a few tenths of an eV or, in the widest, by over 2 eV, so levels may lie further from one edge or both than is given, and one just inside the true gap may be missed. The edges' error also passes into the formation energies of charged states, and of those with a shallow or localised carrier.", "The chemical potentials rest on energies at 0 K in r²SCAN, by our DFT code, of the elements, the host and any competing phases, each relaxed within its symmetry and searched for lower magnetic states in small cells. Those phases were picked from lists of known and predicted crystals by earlier calculations and learned potentials' estimates, so one may have been missed. Unmeasured cells that seem to be only the host with a little of the guest weren't counted.", "Between the charges 0 and −2 this Zn's Bader charge changes by only 0.10 e, so the carriers that make that difference probably lie mostly on the host's atoms."], "on HSE06": ["Our DFT code then relaxed the perfect cell and ten of the defect's structures in HSE06, on the same lattice. The perfect cell's atoms moved by up to 0.01 Å, which gained 0.03 eV, and the defect's structures were given the same moves beforehand. The valence-band top and the gap of 7.82 eV are HSE06's by our DFT code for the crystal's own cell, whose atoms were relaxed likewise, but on a k-mesh and with its symmetry kept. That widened the gap by 0.03 eV.", "At each structure's end our DFT code searched for a lower electronic state, with the net spin free. The atoms were held in that search, so it can miss a state that is lower only once they have moved. For the states that count it found none more than 0.03 eV lower.", "At a charge of −1 the defect was also relaxed from the structure and spin that it has in DD-RSH-CAM, which gave no clearly lower state that it holds tightly. At a charge of −2 the defect was also relaxed from the structure and spin that it has in DD-RSH-CAM, which gave no clearly lower state that it holds tightly. Last, this hybrid relaxed the defect straight from each supplied structure. At −1 that gave the state that counts, whose gain on relaxing is from there.", "With r²SCAN, VASP also relaxed the states that are stable or nearly so in a larger supercell, of 162 atoms whose images lie 13.8 Å apart, and corrected them likewise. That changed their energies by +0.02 eV at +2, +0.13 eV at +1, +0.19 eV at 0, −0.10 eV at −1 and +0.16 eV at −2. HSE06 wasn't run in that cell, and its energies at those charges are given the same changes. A still larger cell might move a level by up to as much again, either way. Any other charge takes the change of the nearest one that was repeated, or of that one's earlier structure where the larger cell chose another.", "As the Fermi level rises through the gap, the defect's charge goes from +2 to +1, then 0, then −2. (+2/+1) lies 4.68 eV above the valence-band top and 3.14 eV below the conduction-band bottom. (+1/0) lies 4.77 eV above the valence-band top and 3.05 eV below the conduction-band bottom. (0/−2) lies 6.96 eV above the valence-band top and 0.87 eV below the conduction-band bottom. It takes more than one electron at once (negative U), and there the charge −1 lies 0.16 eV higher.", "Counting from the valence-band top, the study from r²SCAN's energies, in HSE06's gap of 7.79 eV on r²SCAN's structure, has (+2/+1) at 4.58 eV; (+1/0) at 4.70 eV; (0/−2) at 6.97 eV.", "At a charge of +2, it has 4 O at 1.97 to 2.00 Å. At a charge of +1, with one unpaired electron and 54% of the atoms' spin on one Zn, it has 6 O at 2.18 to 2.65 Å. At a charge of 0, it has 2 O at 2.16 to 2.20 Å and 1 Si at 2.41 Å, and 2 O atoms have moved 0.7 to 0.8 Å away from it. At a charge of −2, it has 2 Si at 2.32 Å and 4 O at 2.37 to 2.71 Å, and 2 O atoms have moved 1.3 to 1.4 Å away from it.", "The defect's own relaxation in HSE06 gained 0.01 eV at +2, 0.01 eV at +1, 0.01 eV at 0, 0.02 eV at −1, 0.03 eV at −2, 0.07 eV at −3 and 0.04 eV at −4.", "At a charge of +1 the defect can capture a hole from the valence-band top, which frees 4.68 eV. The atoms then move, by 8.2 amu^½ Å in mass-weighted distance, and give 2.06 eV to phonons, so the emission peaks at 2.62 eV. Of that relaxation, 0.45 eV is the correction for the cell's size, mostly for the ions' polarisation beyond it. The motion and its forces are only those within the cell. By the forces that set off that motion, the phonons' mean energy is 58 meV. That makes the band 0.82 eV wide at half its height in the cold, and 0.91 eV at 300 K. The two states' parabolas cross 0.83 eV up, which is the classical barrier to capture without light. Any error in HSE06's gap passes into these energies. Stiff modes rule the phonons' mean energy, and far softer ones the atoms' motion, so that Huang–Rhys factor can't be trusted. This hybrid's light, as it's calculated here, wasn't checked against measurement.", "The charge +1 is stable by only 0.04 eV, which is within this method's error, so it may not be stable at all. HSE06 often makes so wide a gap too narrow, by a few tenths of an eV or, in the widest, by over 2 eV, so levels may lie further from one edge or both than is given, and one just inside the true gap may be missed."], "on DD-RSH-CAM": ["Our DFT code then relaxed the perfect cell and ten of the defect's structures in DD-RSH-CAM, on the same lattice. The perfect cell's atoms moved by up to 0.10 Å, which gained 1.05 eV, and the defect's structures were given the same moves beforehand. The valence-band top and the gap of 10.96 eV are DD-RSH-CAM's by our DFT code for the crystal's own cell, whose atoms were relaxed likewise, but on a k-mesh and with its symmetry kept. That widened the gap by 0.13 eV. DD-RSH-CAM's share of exact exchange falls from 100% at short range to 42% at long range, which is the inverse of the crystal's electronic permittivity, and is half way between at 0.3 Å.", "At each structure's end our DFT code searched for a lower electronic state, with the net spin free. The atoms were held in that search, so it can miss a state that is lower only once they have moved. For the states that count it found none more than 0.03 eV lower.", "At a charge of −1 the defect was also relaxed from the structure and spin that it has in HSE06, which gave no clearly lower state that it holds tightly. At a charge of −2 the defect was also relaxed from the structure and spin that it has in HSE06, which gave no clearly lower state that it holds tightly. Last, this hybrid relaxed the defect straight from each supplied structure. At −1 that gave the state that counts, whose gain on relaxing is from there.", "With r²SCAN, VASP also relaxed the states that are stable or nearly so in a larger supercell, of 162 atoms whose images lie 13.8 Å apart, and corrected them likewise. That changed their energies by +0.02 eV at +2, +0.13 eV at +1, +0.19 eV at 0, −0.10 eV at −1 and +0.16 eV at −2. DD-RSH-CAM wasn't run in that cell, and its energies at those charges are given the same changes. A still larger cell might move a level by up to as much again, either way. Any other charge takes the change of the nearest one that was repeated, or of that one's earlier structure where the larger cell chose another.", "As the Fermi level rises through the gap, the defect's charge goes from +2 to +1, then 0, then −2. (+2/+1) lies 6.90 eV above the valence-band top and 4.06 eV below the conduction-band bottom. (+1/0) lies 7.20 eV above the valence-band top and 3.77 eV below the conduction-band bottom. (0/−2) lies 9.22 eV above the valence-band top and 1.75 eV below the conduction-band bottom. It takes more than one electron at once (negative U), and there the charge −1 lies 0.15 eV higher.", "Counting from the valence-band top, the study from r²SCAN's energies, in HSE06's gap of 7.8 eV, has (+2/+1) at 4.58 eV; (+1/0) at 4.70 eV; (0/−2) at 6.97 eV. That puts (+2/+1) 3.22 eV, (+1/0) 3.09 eV and (0/−2) 0.82 eV below HSE06's conduction-band bottom.", "At a charge of +2, it has 4 O at 1.96 to 1.99 Å. At a charge of +1, with one unpaired electron and 55% of the atoms' spin on one Zn, it has 5 O at 2.17 to 2.63 Å. At a charge of 0, it has 2 O at 2.14 Å and 1 Si at 2.43 Å, and 2 O atoms have moved 0.7 to 0.8 Å away from it. At a charge of −2, it has 2 Si at 2.34 Å and 4 O at 2.41 to 2.80 Å, and 2 O atoms have moved 1.2 to 1.3 Å away from it.", "The defect's own relaxation in DD-RSH-CAM gained 0.06 eV at +2, 0.12 eV at +1, 0.14 eV at 0, 0.24 eV at −1, 0.53 eV at −2, 0.43 eV at −3 and 0.66 eV at −4.", "At a charge of +1 the defect can capture a hole from the valence-band top, which frees 6.90 eV. The atoms then move, by 8.5 amu^½ Å in mass-weighted distance, and give 2.14 eV to phonons, so the emission peaks at 4.76 eV. Of that relaxation, 0.47 eV is the correction for the cell's size, mostly for the ions' polarisation beyond it. The motion and its forces are only those within the cell. By the forces that set off that motion, the phonons' mean energy is 63 meV. That makes the band 0.86 eV wide at half its height in the cold, and 0.94 eV at 300 K. The two states' parabolas cross 2.7 eV up, which is the classical barrier to capture without light. Any error in DD-RSH-CAM's gap passes into these energies. Stiff modes rule the phonons' mean energy, and far softer ones the atoms' motion, so that Huang–Rhys factor can't be trusted. This hybrid's light, as it's calculated here, wasn't checked against measurement.", "In our tests on oxides of Zn, Cd or main-group metals, DD-RSH-CAM's gap was usually wider than the measured one, in nine of them by 0.7 eV on average. So this gap may be too wide, and levels may lie nearer one edge or both than is given."]}, "run_times": ["HSE06 single point, with a search for lower states, in our DFT code, 2 runs (72 to 73 atoms): 12 to 15 s each on one H200.", "HSE06 relaxation, with a search for lower states, in our DFT code, 7 runs (72 to 73 atoms): 12 to 30 s each on one H200.", "HSE06 band edges of the host in our DFT code (9 atoms): 10 s on 16 vCPUs (AMD EPYC).", "HSE06 relaxation of the host's own cell in our DFT code (9 atoms): 19 s on 8 vCPUs (AMD EPYC).", "HSE06 band edges of the host in our DFT code (9 atoms): 29 s on 8 vCPUs (Intel Xeon).", "HSE06 relaxation, with a search for lower states, in our DFT code (73 atoms): 38 s on one H100.", "HSE06 relaxation, with a search for lower states, in our DFT code, 4 runs (73 atoms): 187 to 435 s each on 8 vCPUs (AMD EPYC, Intel Xeon).", "DD-RSH-CAM single point, with a search for lower states, in our DFT code, 2 runs (72 to 73 atoms): 10 to 22 s each on one H200.", "DD-RSH-CAM relaxation, with a search for lower states, in our DFT code, 9 runs (72 to 73 atoms): 17 to 54 s each on one H200.", "DD-RSH-CAM band edges of the host in our DFT code (9 atoms): 22 s on 16 vCPUs (AMD EPYC).", "DD-RSH-CAM relaxation of the host's own cell in our DFT code (9 atoms): 56 s on 8 vCPUs (AMD EPYC).", "DD-RSH-CAM band edges of the host in our DFT code (9 atoms): 30 s on 8 vCPUs (AMD EPYC).", "DD-RSH-CAM relaxation, with a search for lower states, in our DFT code, 4 runs (73 atoms): 1,013 to 1,353 s each on 8 vCPUs (AMD EPYC, Intel Xeon).", "HSE06 single point of a reference in our DFT code (2 atoms): 28 s on 8 vCPUs (AMD EPYC).", "r²SCAN single point, with a search for lower states, in our DFT code, 5 runs (72 to 73 atoms): 33 to 101 s each on 8 vCPUs (AMD EPYC, Intel Xeon).", "r²SCAN single point of a reference in our DFT code (2 atoms): 6 s on 8 vCPUs (AMD EPYC).", "G₀W₀ of the host in our DFT code (9 atoms): 6 s on 16 vCPUs (AMD EPYC).", "G₀W₀ of a doped supercell in our DFT code, 3 runs (73 atoms): 47 to 145 s each on 16 vCPUs (Intel Xeon)."]}